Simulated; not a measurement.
{"fragment": "Al(CH3)3", "formula": "AlC3H9", "face": "RuAl(110)", "about": "Part of a network of reactions for the thermal atomic layer deposition of RuAl on itself. The slab was cut from the crystal at rev-vdW-DF2's lattice (a = 2.993 Å), and is 6.3 Å thick, with its lowest 50% of atoms held and Al and Ru outermost. In rev-vdW-DF2 its surface energy is 42% above that of the lowest face that was tried, (100), at chemical potentials midway between those of the film's equilibria with its two neighbouring solids. In rev-vdW-DF2's tests of this slab with Cl, CO and an adatom, a finer k-mesh than the energies' moved an energy of adsorption by up to 0.007 eV (0.4%), a wider cell (where the site was the same) by 0.01 eV (0.6%), and more held layers by 0.05 eV (2.7%), where the percentages are of those energies' mean size. The clean slab has no moment in rev-vdW-DF2, but r²SCAN+rVV10 has a magnetic state that is 1 meV an atom lower, which isn't used.", "method": "Plane-wave PAW DFT. rev-vdW-DF2 made the structures and vibrations, from starts that learned potentials proposed, and r²SCAN+rVV10, optB88-vdW and RPBE are single points on those structures. optB88-vdW is close kin to rev-vdW-DF2, so their agreement shows little, and RPBE has no dispersion, so it binds large fragments too weakly. A star marks what is adsorbed. Each fragment is alone in its cell on a clean face, where a film that grows is crowded and rough. Energies are electronic, with no zero-point energy unless they say so. The slab is Al32Ru32, with its lowest 32 atoms held, in a cell of 1.01 nm² by 25 Å, with a dipole correction. Its k-mesh is 2×2 shifted for structures and 3×3 for energies, which are extrapolated from a Gaussian smearing of 0.2 eV. Each energy had a search for lower electronic states. rev-vdW-DF2's also tested for a magnet, and the other methods have spin only where it found one. Free molecules and solids were relaxed in rev-vdW-DF2 too, in cells and meshes of their own, and each method has one cutoff for them and the slab. Atoms count as bonded within 1.22 times the sum of their covalent radii plus 0.1 Å, and hollows of different stacking aren't told apart. Wavenumbers are with the slab held still, so by the reduced mass the stretch of a bond to one of its atoms is too low, by up to about half where that atom is much the lighter.", "search": "The learned potential PET-MAD relaxed 112 starts, which were made by bringing the free molecule down onto the face, and as that could put its centre on the slab, 48 more that were docked. It then tried 64 changes to the lowest. Another learned potential relaxed 144 more starts. DFT relaxed 5 of the proposed structures.", "known_errors": ["Against 9 binding energies of H, O and small molecules on Ru, Rh and Ir, derived from measurements, the mean absolute error was 0.33 eV (29% of the mean size) in rev-vdW-DF2, 0.49 (43%) in r²SCAN+rVV10, 0.33 (29%) in optB88-vdW and 0.29 (25%) in RPBE. In rev-vdW-DF2, all of them were too strong. RPBE's error is mostly that of NH₃ and two alkanes, which it binds too weakly or not at all. In rev-vdW-DF2, 7 differences between them of over 0.2 eV (0.61 on average) were 25% off, and 100% had the right sign. So rev-vdW-DF2 missed our pass mark (0.2 eV and 25%, with differences under 50% off and 85% right in sign). Trends between faces are barely tested. No measured case had a halogen, a precursor or a large ligand, or was on Mo or a compound.", "In all 26 whole reactions that were checked against tabulated enthalpies (of metal halides, carbonyls and RuO₄), all four methods put the way from the gaseous precursor to the film too far uphill, by a mean 1.6 to 1.9 eV a molecule (47% to 57% of the mean size). Their spread doesn't show this error, and how it's shared among the steps is unknown.", "A random 75 early fragments were searched again, about three times as hard and from another seed. In rev-vdW-DF2 that found a state over 0.1 eV lower (3% of a mean formation energy) in 6 of them, by at most 0.8 eV. The larger ones among them had had about 50 to 65 starts on PET-MAD, where later ones have 112."], "adsorption_energy_eV": {"reaction": "Al(CH3)3(g) → Al(CH3)3*", "rev-vdW-DF2": -1.85, "r²SCAN+rVV10": -2.16, "optB88-vdW": -1.77, "RPBE": -0.73, "range": "1.43 eV, 88% of their mean size (0.39 eV without RPBE)", "signs": "agree"}, "formation_energy_eV": {"reaction": "Al(solid) + 3 CH4(g) → Al(CH3)3* + 1.5 H2(g)", "rev-vdW-DF2": 0.16, "r²SCAN+rVV10": 0.01, "optB88-vdW": 0.05, "RPBE": 1.38, "range": "1.37 eV, 343% of their mean size (0.15 eV without RPBE)", "signs": "too near zero to tell"}, "desorption": {"about": "Whole, by detailed balance with an ideal gas, assuming that every collision sticks with no barrier, on 15 sites a nm². It may react sooner. The adsorbate's atoms vibrate harmonically on a rigid slab, with imaginary modes and those under 50 cm⁻¹ raised to that, which understates the entropy of what is loosely bound.", "°C": [200, 300, 400], "rev-vdW-DF2_zero_point_change_on_adsorbing_eV": 0.05, "free_energy_of_adsorption_at_10_Pa_eV": {"rev-vdW-DF2": [-0.44, -0.15, 0.13], "r²SCAN+rVV10": [-0.75, -0.47, -0.19], "optB88-vdW": [-0.35, -0.07, 0.21], "RPBE": [0.69, 0.97, 1.25]}, "log10_rate_constant_per_s": {"rev-vdW-DF2": [-0.7, 2.6, 4.9], "r²SCAN+rVV10": [-4.0, -0.2, 2.5], "optB88-vdW": [0.2, 3.3, 5.5], "RPBE": [11.3, 12.5, 13.3], "range": [15.3, 12.7, 10.8], "range_without_RPBE": [4.2, 3.5, 3.0]}}, "in_rev-vdW-DF2": {"bonded": "Al to 1 Al and 2 Ru; C to 1 Ru (×2)", "bonds_to_the_slab_Å": {"Al1–Ru(s)": [2.52, 2.52], "Al1–Al(s)": [2.68], "C6–Ru(s)": [2.35], "C10–Ru(s)": [2.35]}, "own_bonds_Å": {"Al1–C2": 1.97, "Al1–C6": 2.15, "Al1–C10": 2.15}, "bader_charge_e": 0.26, "bader_charges_e": {"Al1": 2.07, "C2": -0.7, "C6": -0.53, "C10": -0.54}, "work_function_eV": {"clean": 4.91, "with_it": 4.48}, "d_band_centre_of_the_bonded_atoms_when_clean_eV": -0.83, "largest_move_of_a_slab_atom_Å": 0.22, "wavenumbers_cm-1": "57 71 97 107 112 149 155 185 195 235 249 302 403 434 586 597 616 658 660 683 688 1178 1218 1231 1363 1372 1396 1398 1410 1432 2766 2787 2921 2985 2986 2989 2995 3040 3041", "poses_and_their_eV_above_it_on_the_structures_mesh": [["Al to 1 Al and 2 Ru; C to 1 Ru (×2)", 0.0], ["Al to 2 Al and 2 Ru; C to 1 Ru", 0.17]], "structure_Å": "Al1 0.00 0.00 2.08; C2 -1.16 0.82 3.44; H3 -0.84 0.60 4.47; H4 -1.18 1.92 3.33; H5 -2.20 0.47 3.33; C6 -0.25 -2.10 2.47; H7 0.37 -1.65 3.28; H8 0.22 -3.09 2.40; H9 -1.25 -2.21 2.90; C10 1.89 0.93 2.47; H11 1.69 0.19 3.28; H12 2.98 0.84 2.40; H13 1.66 1.91 2.91; Al(s) -1.26 0.89 -0.11; Ru(s) -0.43 -1.61 0.18; Ru(s) 1.37 0.94 0.18"}, "run_times": ["a search for a fragment's poses with the learned potential PET-MAD (77 atoms): 687 s on 16 vCPUs (AMD EPYC).", "relaxations with a learned potential, and not DFT (77 atoms): 42 s on one shared H100.", "rev-vdW-DF2 relaxation of a slab, 6 runs (64 to 77 atoms): 22 to 386 s each on 16 vCPUs (AMD EPYC, Intel Xeon).", "rev-vdW-DF2 single point on a slab, with a search for lower electronic states, 3 runs (64 to 77 atoms): 15 to 615 s each on 16 vCPUs (AMD EPYC, Intel Xeon).", "r²SCAN+rVV10 single point on a slab, with a search for lower electronic states, 2 runs (64 to 77 atoms): 157 to 202 s each on 16 vCPUs (Intel Xeon).", "optB88-vdW single point on a slab, with a search for lower electronic states, 2 runs (64 to 77 atoms): 29 to 43 s each on 16 vCPUs (AMD EPYC).", "RPBE single point on a slab, with a search for lower electronic states, 2 runs (64 to 77 atoms): 24 to 30 s each on 16 vCPUs (AMD EPYC).", "rev-vdW-DF2 force constants of an adsorbate by finite differences in the DFT code, 3 runs (77 atoms): 212 to 346 s each on 16 vCPUs (AMD EPYC)."]}